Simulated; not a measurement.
{"subject": "Diffusion of Ge in place of Cu, with one Cu vacancy, along the (112)[1-10] symmetric tilt boundary of CuAl2 (θ phase)", "series": ["Vacancies, alone or with a guest, diffusing along the (112)[1-10] symmetric tilt boundary of CuAl2 (θ phase), in which the moving element changes", "Diffusion of Ge in place of Cu, with one Cu vacancy, along grain boundaries of CuAl2 (θ phase), in which the boundary changes"], "method": "Plane-wave PAW r²SCAN, at a cutoff of 450 eV, with no spin–orbit coupling, zero-point energy, tunnelling or entropy. The periodic cell has 138 sites and one defect, 9.8 Å from its images. Its size is fixed, as are the atoms at its second boundary, 12.1 Å away. The perfect crystal's cell has 96 sites, and meshes that are about as dense. A learned potential proposed the defect's forms and the hops between them, some of several atoms at once, within about 4.5 Å of the boundary. An optimiser of ours then relaxed on r²SCAN's forces the forms that might be lowest, and the forms and saddles of the lowest routes, aiming at 0.03 eV/Å, on 6 k-points and with a Gaussian smearing of 0.25 eV. Those runs had no spin. It passed by those of the host's hops that the potential, corrected by the case's DFT results, put about 0.3 eV or more under their route's top. For some lesser hop it found only a path that stays under the route's top, and no saddle. Hops in which atoms pass from site to site in a ring round the cell, or that take an antisite about half its width from the rest of the defect, were left out. Each relaxed hop was traced from end to end, in steps that move no atom by more than about 1 Å, so a short one may have no points but its ends and its top. No frequencies were calculated. Each energy is a single point on 31 k-points, with a search for lower electronic states, extrapolated from a smearing of 0.15 eV. There the program solves a few k-points and interpolates to the rest, and the search's trials take a coarser mesh. The other methods are such single points on r²SCAN's deciding structures, on 31 k-points, scaled to their own volume of CuAl2: PBEsol (360 eV, lengths × 1.0011) and RPBE (360 eV, lengths × 1.0199). Lengths, charges and moments are r²SCAN's. A route is a chain of hops that carries Ge on without end, at least partly along the named direction, and its migration barrier is its highest point over that defect's lowest form. A guest and its vacancy or extra atom travel together, within about half the cell's width, so routes on which they part are left out. Of the host's atoms only Cu was sent from site to site, so forms and routes with antisites weren't sought, though any that turned up count. They could raise or lower the barrier. Each migration barrier counts from the lowest state in its own cell, so where the boundary binds the mover it can have a higher one than the crystal and still carry more.", "known_errors": "In random cases without a gap, a second search, twice as hard and on another potential, changed the easiest direction's value by 0.03 eV on average (2% of the mean value), and by over 0.1 eV in 4 of 32, and the other direction's by 0.02 eV on average (1% of the mean value), and by over 0.1 eV in 3 of 32. In tests, mostly of metals' grain boundaries, a new search in a cell of about twice the area changed the easiest direction's value by 0.15 eV on average (8% of the mean value), and by over 0.1 eV in 7 of 12, and the other direction's by 0.13 eV on average (6% of the mean value), and by over 0.1 eV in 3 of 11. One ordered boundary or interface at 0 K isn't a real one, which is more disordered and has many routes. ", "lab_check": "Too few measurements could be compared to pass or fail our migration barriers in conducting compounds. The mean error of r²SCAN was 1.56 eV for 3 loosely measured activation energies of guests in films of TiN (205% of their size, with all of ours too high). Such measurements disagree widely, and a film may have open gaps between its grains.", "clean_boundary": {"method": "r²SCAN", "crystal": "θ phase", "disorientation_deg": 59.03, "energy_J_m2": 0.232, "excess_volume_A": 0.06, "roomiest_hole_radius_A": 2.33, "roomiest_hole_radius_in_the_bulk_A": 1.85, "repeat_in_coincidence_cells": 2, "found_by": "A search of 14,672 trials on interatomic potentials, ranked by the learned PET-MAD, varied the grains' slide, the boundary's number of atoms and its repeat, at the crystal's composition. r²SCAN relaxed the lowest candidates, and this is the lowest of those that ended soundly, or the simplest that ties with it."}, "doubts": ["At the boundary a lone Cu vacancy's lowest route passes through antisites in r²SCAN. Those weren't sought systematically beside the guest, so the guest's barrier may be too high, and its values don't compare with that vacancy's.", "Some of these results are doubtful; see the notes after them."], "in_the_perfect_crystal": [{"defect": "Ge in place of Cu, with one Cu vacancy", "searched": {"PET-MAD": {"starts": 111, "forms": 38, "paths": 111}, "r²SCAN": {"forms": 5, "paths": 4}}, "forms": [{"form": "A", "Ge": {"neighbours_A": {"Cu": [2.52], "Al": [2.59, 2.6, 2.6, 2.6, 2.77, 2.77, 2.78, 2.78]}, "next_atom_beyond_those_A": 4.01, "Voronoi_volume_A3": 15.6, "from_the_nearest_Cu_site_A": 0.23, "Bader_charge_e": -2.01}, "emptiest_Cu_site_before_it_was_emptied": {"neighbours_A": {"Cu": [2.4, 2.4], "Al": [2.56, 2.56, 2.56, 2.56, 2.56, 2.56, 2.56, 2.56]}, "next_atom_beyond_those_A": 4.24, "Voronoi_volume_A3": 12.1}, "nearest_atom_to_that_site_now_A": 2.17, "Ge_to_that_A": 2.17, "over_the_lowest_form_eV": {"r²SCAN": 0.0}}, {"form": "B", "Ge": {"neighbours_A": {"Cu": [2.46, 2.69], "Al": [2.62, 2.67, 2.72, 2.84, 2.99, 3.09, 3.12, 3.13, 3.16]}, "next_atom_beyond_those_A": 3.39, "Voronoi_volume_A3": 16.9, "from_the_nearest_Cu_site_A": 2.29, "Bader_charge_e": -1.01}, "antisites": ["Al on Cu, 4.9 Å from the empty site", "Ge on Al, 2.6 Å from the empty site"], "element_of_the_empty_site": "Cu", "emptiest_Cu_site_before_it_was_emptied": {"neighbours_A": {"Cu": [2.4, 2.4], "Al": [2.56, 2.56, 2.56, 2.56, 2.56, 2.56, 2.56, 2.56]}, "next_atom_beyond_those_A": 4.24, "Voronoi_volume_A3": 12.1}, "nearest_atom_to_that_site_now_A": 0.12, "Ge_to_that_A": 2.84, "host_atoms_well_off_their_sites": 1, "over_the_lowest_form_eV": {"r²SCAN": 0.17}}, {"form": "C", "Ge": {"neighbours_A": {"Cu": [2.39, 2.4], "Al": [2.67, 2.67, 2.68, 2.68, 2.7, 2.7, 2.7, 2.75]}, "next_atom_beyond_those_A": 4.2, "Voronoi_volume_A3": 13.8, "from_the_nearest_Cu_site_A": 0.04, "Bader_charge_e": -1.89}, "emptiest_Cu_site_before_it_was_emptied": {"neighbours_A": {"Cu": [2.4, 2.4], "Al": [2.56, 2.56, 2.56, 2.56, 2.56, 2.56, 2.56, 2.56]}, "next_atom_beyond_those_A": 4.24, "Voronoi_volume_A3": 12.1}, "nearest_atom_to_that_site_now_A": 2.31, "Ge_to_that_A": 4.84, "over_the_lowest_form_eV": {"r²SCAN": 0.3}}, {"form": "D", "Ge": {"neighbours_A": {"Cu": [2.39, 2.39], "Al": [2.68, 2.68, 2.69, 2.69, 2.69, 2.69, 2.7, 2.7]}, "next_atom_beyond_those_A": 4.23, "Voronoi_volume_A3": 13.7, "from_the_nearest_Cu_site_A": 0.0, "Bader_charge_e": -1.87}, "emptiest_Cu_site_before_it_was_emptied": {"neighbours_A": {"Cu": [2.4, 2.4], "Al": [2.56, 2.56, 2.56, 2.56, 2.56, 2.56, 2.56, 2.56]}, "next_atom_beyond_those_A": 4.24, "Voronoi_volume_A3": 12.1}, "nearest_atom_to_that_site_now_A": 2.36, "Ge_to_that_A": 4.24, "over_the_lowest_form_eV": {"r²SCAN": 0.32}}], "main_hops": [{"hop": 1, "between_forms": ["B", "C"], "atoms_that_move_A": [["Ge", 2.25], ["Al", 2.19]], "Ge_at_the_top": {"neighbours_A": {"Cu": [2.38, 2.77], "Al": [2.5, 2.55, 2.64, 2.64, 2.84]}, "next_atom_beyond_those_A": 3.11, "Voronoi_volume_A3": 16.0}, "top_over_its_two_ends_eV": {"r²SCAN": [0.82, 0.7]}, "top_over_the_lowest_form_eV": {"r²SCAN": 1.0}}, {"hop": 2, "between_forms": ["C", "D"], "atoms_that_move_A": [["Cu", 2.31]], "Cu_at_the_top": {"neighbours_A": {"Al": [2.39, 2.4, 2.41, 2.43]}, "next_atom_beyond_those_A": 3.01, "Voronoi_volume_A3": 15.5}, "top_over_its_two_ends_eV": {"r²SCAN": [0.91, 0.9]}, "top_over_the_lowest_form_eV": {"r²SCAN": 1.21}}], "lowest_route_in_any_direction": {"hops_in_a_repeat": 8, "repeat_A": 4.8, "highest_hop": 2, "migration_barrier_eV": {"r²SCAN": 1.21, "PBEsol": 1.13, "RPBE": 1.0}}}], "at_the_boundary": [{"defect": "Ge in place of Cu, with one Cu vacancy", "searched": {"PET-MAD": {"starts": 716, "forms": 591, "paths": 345}, "r²SCAN": {"forms": 50, "paths": 22, "further_tops_looked_at": 8}}, "forms": [{"form": "A", "Ge": {"height_A": 0.32, "neighbours_A": {"Cu": [2.45, 2.53], "Al": [2.56, 2.64, 2.64, 2.86, 2.92, 2.98, 3.08]}, "next_atom_beyond_those_A": 3.13, "Voronoi_volume_A3": 15.8, "from_the_nearest_Cu_site_A": 2.52}, "antisites": ["Al on Cu, 3.7 Å from the empty site", "Ge on Al, 4.0 Å from the empty site"], "element_of_the_empty_site": "Cu", "emptiest_Cu_site_before_it_was_emptied": {"height_A": 0.21, "neighbours_A": {"Al": [2.39, 2.44, 2.45, 2.52, 2.56, 2.6, 2.69], "Cu": [2.52, 2.74, 2.98]}, "next_atom_beyond_those_A": 3.19, "Voronoi_volume_A3": 13.1}, "nearest_atom_to_that_site_now_A": 2.14, "Ge_to_that_A": 4.09, "host_atoms_well_off_their_sites": 1, "over_the_lowest_form_eV": {"r²SCAN": 0.0}}, {"form": "B", "Ge": {"height_A": 0.07, "neighbours_A": {"Al": [2.5, 2.59, 2.69, 2.72, 2.72, 2.75, 2.96, 3.07, 3.08], "Cu": [2.56]}, "next_atom_beyond_those_A": 3.33, "Voronoi_volume_A3": 15.8, "from_the_nearest_Cu_site_A": 0.36}, "emptiest_Cu_site_before_it_was_emptied": {"height_A": 0.03, "neighbours_A": {"Al": [2.43, 2.46, 2.58, 2.59, 2.62, 2.66, 2.77], "Cu": [2.48, 2.72]}, "next_atom_beyond_those_A": 3.1, "Voronoi_volume_A3": 13.8}, "nearest_atom_to_that_site_now_A": 1.92, "Ge_to_that_A": 4.57, "over_the_lowest_form_eV": {"r²SCAN": 0.03}}, {"form": "C", "Ge": {"height_A": 0.01, "neighbours_A": {"Cu": [2.46, 2.77], "Al": [2.55, 2.64, 2.68, 2.76, 2.77, 2.78, 2.79]}, "next_atom_beyond_those_A": 3.2, "Voronoi_volume_A3": 15.4, "from_the_nearest_Cu_site_A": 0.12}, "emptiest_Cu_site_before_it_was_emptied": {"height_A": 0.21, "neighbours_A": {"Al": [2.39, 2.44, 2.45, 2.52, 2.56, 2.6, 2.69], "Cu": [2.52, 2.74, 2.98]}, "next_atom_beyond_those_A": 3.19, "Voronoi_volume_A3": 13.1}, "nearest_atom_to_that_site_now_A": 2.11, "Ge_to_that_A": 3.58, "over_the_lowest_form_eV": {"r²SCAN": 0.07}}, {"form": "D", "Ge": {"height_A": 0.37, "neighbours_A": {"Cu": [2.5, 2.53, 2.63], "Al": [2.54, 2.58, 2.71, 2.8, 2.95, 2.95, 2.96]}, "next_atom_beyond_those_A": 3.67, "Voronoi_volume_A3": 16.1, "from_the_nearest_Cu_site_A": 2.46}, "antisites": ["Cu on Al, 4.8 Å from the empty site"], "atoms_between_sites": ["Al", "Al", "Al", "Al", "Ge"], "element_of_the_empty_site": "Al", "emptiest_Cu_site_before_it_was_emptied": {"height_A": 0.07, "neighbours_A": {"Al": [2.41, 2.54, 2.56, 2.61, 2.66, 2.69, 2.83, 2.87, 2.92], "Cu": [2.5, 2.89]}, "next_atom_beyond_those_A": 3.44, "Voronoi_volume_A3": 13.9}, "nearest_atom_to_that_site_now_A": 1.04, "Ge_to_that_A": 3.53, "host_atoms_well_off_their_sites": 5, "over_the_lowest_form_eV": {"r²SCAN": 0.25}}, {"form": "E", "Ge": {"height_A": 1.41, "neighbours_A": {"Cu": [2.48, 2.51], "Al": [2.69, 2.79, 2.8, 2.82, 2.83, 2.98, 3.05]}, "next_atom_beyond_those_A": 3.16, "Voronoi_volume_A3": 16.7, "from_the_nearest_Cu_site_A": 2.5}, "antisites": ["Al on Cu, 4.8 Å from the empty site", "Ge on Al, 3.1 Å from the empty site"], "element_of_the_empty_site": "Cu", "emptiest_Cu_site_before_it_was_emptied": {"height_A": 0.03, "neighbours_A": {"Al": [2.43, 2.46, 2.58, 2.59, 2.62, 2.66, 2.77], "Cu": [2.48, 2.72]}, "next_atom_beyond_those_A": 3.1, "Voronoi_volume_A3": 13.8}, "nearest_atom_to_that_site_now_A": 2.22, "Ge_to_that_A": 3.35, "host_atoms_well_off_their_sites": 1, "over_the_lowest_form_eV": {"r²SCAN": 0.26}}, {"form": "F", "Ge": {"height_A": 0.51, "neighbours_A": {"Al": [2.52, 2.54, 2.61, 2.79, 2.8], "Cu": [2.52, 2.52, 2.57]}, "next_atom_beyond_those_A": 3.26, "Voronoi_volume_A3": 15.9, "from_the_nearest_Cu_site_A": 2.55}, "antisites": ["Cu on Al, 2.4 Å from the empty site"], "atoms_between_sites": ["Al", "Al", "Al", "Al", "Cu", "Ge"], "element_of_the_empty_site": "Cu", "emptiest_Cu_site_before_it_was_emptied": {"height_A": 1.65, "neighbours_A": {"Al": [2.44, 2.45, 2.52, 2.55, 2.58, 2.63, 2.63, 2.63], "Cu": [2.48, 2.48]}, "next_atom_beyond_those_A": 3.72, "Voronoi_volume_A3": 12.3}, "nearest_atom_to_that_site_now_A": 2.03, "Ge_to_that_A": 2.58, "host_atoms_well_off_their_sites": 5, "over_the_lowest_form_eV": {"r²SCAN": 0.67}}, {"form": "G", "Ge": {"height_A": 0.6, "neighbours_A": {"Cu": [2.49, 2.52, 2.62], "Al": [2.62, 2.62, 2.64, 2.72, 2.91, 3.01, 3.03]}, "next_atom_beyond_those_A": 3.75, "Voronoi_volume_A3": 16.6, "from_the_nearest_Cu_site_A": 2.43}, "antisites": ["Al on Cu, 2.7 Å from the empty site", "Al on Cu, 3.1 Å from the empty site", "Ge on Al, 2.7 Å from the empty site"], "element_of_the_empty_site": "Al", "emptiest_Cu_site_before_it_was_emptied": {"height_A": 0.03, "neighbours_A": {"Al": [2.43, 2.46, 2.58, 2.59, 2.62, 2.66, 2.77], "Cu": [2.48, 2.72]}, "next_atom_beyond_those_A": 3.1, "Voronoi_volume_A3": 13.8}, "nearest_atom_to_that_site_now_A": 0.16, "Ge_to_that_A": 2.78, "host_atoms_well_off_their_sites": 2, "over_the_lowest_form_eV": {"r²SCAN": 1.09}}], "main_hops": [{"hop": 1, "between_forms": ["G", "E"], "atoms_that_move_A": [["Ge", 2.92], ["Al", 2.2]], "Ge_at_the_top": {"height_A": 0.08, "neighbours_A": {"Cu": [2.37, 2.48], "Al": [2.43, 2.55, 2.67, 2.89]}, "next_atom_beyond_those_A": 3.24, "Voronoi_volume_A3": 18.9}, "top_over_its_two_ends_eV": {"r²SCAN": [0.58, 1.41]}, "top_over_the_lowest_form_eV": {"r²SCAN": 1.66}}, {"hop": 2, "between_forms": ["one that isn't listed", "one that isn't listed"], "atoms_that_move_A": [["Cu", 3.4]], "Cu_at_the_top": {"height_A": 1.85, "neighbours_A": {"Al": [2.37, 2.37, 2.39, 2.45, 2.68], "Cu": [2.51]}, "next_atom_beyond_those_A": 2.97, "Voronoi_volume_A3": 15.3}, "top_over_the_lowest_form_eV": {"r²SCAN": 1.74}}, {"hop": 3, "between_forms": ["one that isn't listed", "one that isn't listed"], "atoms_that_move_A": [["Al", 2.66], ["Cu", 2.61]], "Al_at_the_top": {"height_A": 1.8, "neighbours_A": {"Cu": [2.27, 2.36], "Al": [2.57, 2.64, 2.67, 2.74], "Ge": [2.61]}, "next_atom_beyond_those_A": 2.94, "Voronoi_volume_A3": 14.4}, "top_over_the_lowest_form_eV": {"r²SCAN": 1.81}}, {"hop": 4, "between_forms": ["F", "D"], "atoms_that_move_A": [["Cu", 2.62]], "Cu_at_the_top": {"height_A": 0.65, "neighbours_A": {"Al": [2.33, 2.36, 2.42], "Ge": [2.36]}, "next_atom_beyond_those_A": 2.72, "Voronoi_volume_A3": 16.1}, "top_over_its_two_ends_eV": {"r²SCAN": [1.15, 1.57]}, "top_over_the_lowest_form_eV": {"r²SCAN": 1.82}}, {"hop": 5, "between_forms": ["one that isn't listed", "one that isn't listed"], "atoms_that_move_A": [["Cu", 3.26], ["Al", 1.8], ["Al", 1.07], ["Ge", 1.0]], "Ge_at_the_top": {"height_A": 0.5, "neighbours_A": {"Al": [2.48, 2.49, 2.58, 2.66, 2.67, 2.69, 2.84], "Cu": [2.87]}, "next_atom_beyond_those_A": 3.42, "Voronoi_volume_A3": 16.2}, "top_over_the_lowest_form_eV": {"r²SCAN": 1.88}}], "lowest_route_along_[1-10]": {"highest_hop": 5, "migration_barrier_eV": {"r²SCAN": 1.88, "PBEsol": 1.87, "RPBE": 1.57}}, "lowest_route_along_[11-1]": {"highest_hop": 5, "migration_barrier_eV": {"r²SCAN": 1.88, "PBEsol": 1.87, "RPBE": 1.57}}}], "result": {"in the perfect crystal": {"migration_barrier_eV": {"r²SCAN": 1.21, "PBEsol": 1.13, "RPBE": 1.0}}, "along [1-10]": {"migration_barrier_eV": {"r²SCAN": 1.88, "PBEsol": 1.87, "RPBE": 1.57}}, "along [11-1]": {"migration_barrier_eV": {"r²SCAN": 1.88, "PBEsol": 1.87, "RPBE": 1.57}}, "segregation_energy_eV_negative_if_bound": {"r²SCAN": -0.49, "PBEsol": -0.49, "RPBE": -0.39}, "easiest_top_over_the_lowest_state_in_the_perfect_crystal_eV": {"r²SCAN": 1.39, "PBEsol": 1.37, "RPBE": 1.18}, "easiest_direction_less_the_perfect_crystal_eV": {"r²SCAN": 0.66, "PBEsol": 0.74, "RPBE": 0.58}, "agreement": "The methods agree on the sign. In r²SCAN, PBEsol and RPBE the migration barrier is higher along the boundary. They span 0.16 eV, or 22% of the largest.", "with_the_segregation_energy_counted": {"about": "That difference plus the segregation energy is the change in the activation energy of the flux that this defect carries, while it's dilute and in equilibrium with the perfect crystal. A strongly bound one soon fills its sites, and then gains less. Another defect may carry more.", "easiest_direction_less_the_perfect_crystal_eV": {"r²SCAN": 0.18, "PBEsol": 0.24, "RPBE": 0.19}, "agreement": "The methods agree on the sign. In r²SCAN, PBEsol and RPBE that flux has a higher activation energy along the boundary. They span 0.06 eV, or 25% of the largest."}, "log10_rates": {"about": "The common logarithm of (kT/h) exp(−E/kT), per second, with that migration barrier as E. The prefactor is assumed, and entropies and correlation are left out, so it may be off by a few powers of ten. It's for a defect that is already there.", "at_100_C": {"easiest direction": {"r²SCAN": -12.5, "PBEsol": -12.4, "RPBE": -8.3, "spread": 4.2}, "perfect crystal": {"r²SCAN": -3.5, "PBEsol": -2.4, "RPBE": -0.6, "spread": 2.9}}, "at_400_C": {"easiest direction": {"r²SCAN": -0.9, "PBEsol": -0.9, "RPBE": 1.4, "spread": 2.3}, "perfect crystal": {"r²SCAN": 4.1, "PBEsol": 4.7, "RPBE": 5.7, "spread": 1.6}}}}, "structures": {"of": "Ge in place of Cu, with one Cu vacancy, at the boundary, relaxed in r²SCAN", "cell_A": [[8.4873, 4.8752, 0.0], [0.0, 9.7504, 0.0], [0.0, 0.0, 24.1337]], "boundary_at_z_A": 12.07, "symbols": "Al Al Al Al Al Al Al Al Al Al Al Al Al Al Al Cu Cu Cu Cu Cu Cu Cu Cu Cu Cu Cu Al Al Al Al Al Al Al Al Al Al Al Al Al Al Al Al Al Al Al Al Al Al Al Al Al Al Al Al Al Al Al Al Al Al Al Al Al Al Al Al Al Al Al Al Al Al Al Al Al Al Al Al Al Al Al Al Al Al Al Al Al Al Al Al Al Al Al Al Al Al Al Al Al Al Al Al Al Cu Cu Cu Cu Cu Cu Cu Cu Cu Cu Cu Cu Cu Cu Cu Cu Cu Cu Cu Cu Cu Cu Cu Cu Cu Cu Cu Cu Cu Cu Cu Cu Cu Ge", "lowest_form_A": [[5.26, 6.21, 0.24], [5.37, 11.35, 0.3], [1.02, 3.48, 0.87], [1.04, 8.43, 1.06], [6.68, 4.68, 1.79], [3.84, 9.62, 1.83], [6.82, 9.65, 1.85], [3.94, 4.65, 1.85], [4.6, 9.84, 22.17], [7.44, 8.48, 22.81], [7.35, 13.24, 23.09], [3.24, 3.05, 23.46], [3.14, 7.98, 23.46], [8.26, 5.86, 23.91], [8.46, 10.73, 23.94], [2.21, 10.49, 0.03], [5.4, 8.66, 0.21], [7.33, 7.24, 1.54], [7.44, 12.09, 1.56], [3.24, 7.19, 1.64], [3.24, 2.31, 1.65], [5.28, 12.27, 22.18], [5.28, 7.36, 22.19], [1.08, 7.25, 22.24], [1.07, 2.35, 22.29], [2.49, 5.52, 24.07], [1.13, 5.88, 2.4], [1.09, 1.11, 2.41], [5.35, 12.12, 3.08], [5.32, 7.29, 3.09], [8.26, 13.32, 3.76], [8.25, 8.42, 3.78], [2.42, 3.52, 3.82], [2.44, 8.4, 3.83], [5.35, 4.72, 4.45], [5.36, 9.6, 4.47], [1.1, 1.2, 5.22], [1.12, 6.07, 5.23], [6.72, 7.26, 5.86], [6.7, 12.14, 5.87], [4.0, 7.23, 5.89], [4.0, 2.36, 5.91], [1.11, 8.42, 6.5], [1.11, 3.54, 6.54], [5.34, 4.88, 7.24], [5.37, 9.78, 7.31], [8.3, 10.99, 7.93], [8.33, 6.11, 7.91], [2.48, 10.91, 8.0], [2.45, 6.04, 8.0], [5.36, 7.25, 8.59], [5.36, 12.12, 8.66], [1.12, 8.5, 9.27], [1.09, 3.72, 9.35], [6.79, 9.85, 9.86], [6.57, 5.03, 9.64], [3.89, 9.61, 10.07], [3.77, 4.78, 10.14], [1.13, 6.21, 11.0], [1.15, 1.49, 11.16], [5.23, 11.39, 11.44], [5.29, 6.65, 11.41], [-2.33, 8.97, 12.03], [0.05, 3.93, 11.89], [3.19, 8.1, 12.4], [3.14, 3.24, 12.4], [7.41, 11.1, 13.12], [7.43, 6.27, 13.16], [1.87, 9.97, 13.87], [4.42, 5.12, 13.92], [1.72, 5.1, 13.79], [4.56, 9.95, 13.87], [7.35, 8.72, 14.49], [7.38, 13.59, 14.54], [3.14, 2.52, 15.19], [3.12, 7.4, 15.16], [0.24, 1.34, 15.84], [0.23, 6.22, 15.82], [6.04, 11.11, 15.9], [6.04, 6.23, 15.89], [3.13, 9.91, 16.54], [3.12, 5.05, 16.53], [7.37, 13.42, 17.31], [7.37, 8.55, 17.29], [1.77, 7.38, 17.92], [1.77, 2.5, 17.93], [4.48, 7.4, 17.97], [4.47, 12.27, 17.97], [7.38, 6.21, 18.59], [7.38, 11.08, 18.6], [3.12, 9.73, 19.36], [3.13, 4.86, 19.37], [0.2, 3.63, 19.98], [0.21, 8.51, 20.0], [6.04, 3.69, 20.05], [6.02, 8.57, 20.07], [3.13, 7.4, 20.68], [3.12, 2.51, 20.69], [7.38, 5.94, 21.38], [7.39, 10.93, 21.4], [1.72, 4.75, 21.91], [1.76, 9.66, 21.92], [4.54, 4.93, 22.08], [7.46, 6.03, 3.74], [7.49, 10.92, 3.8], [3.23, 5.99, 3.82], [3.23, 10.88, 3.84], [7.48, 4.82, 5.84], [7.48, 9.7, 5.87], [3.24, 9.67, 5.91], [3.22, 4.78, 5.9], [7.5, 13.36, 7.94], [7.5, 8.49, 7.96], [3.25, 8.45, 7.98], [3.23, 3.59, 8.02], [3.22, 2.31, 10.14], [3.22, 7.21, 10.14], [7.42, 7.34, 10.21], [7.37, 12.3, 10.26], [6.06, 9.04, 12.03], [5.25, 2.62, 13.72], [1.04, 7.47, 13.59], [1.07, 2.56, 13.64], [5.24, 7.44, 13.75], [1.02, 8.63, 15.82], [1.0, 3.76, 15.82], [5.24, 8.65, 15.9], [5.24, 3.78, 15.89], [1.0, 9.81, 17.92], [1.01, 4.93, 17.92], [5.25, 4.96, 17.97], [5.25, 9.84, 17.98], [1.0, 1.25, 20.01], [1.0, 6.12, 20.01], [5.26, 6.16, 20.05], [5.25, 11.02, 20.07], [0.29, 8.9, 11.74]], "top_of_the_easiest_route_A": [[5.26, 6.21, 0.24], [5.37, 11.35, 0.3], [1.02, 3.48, 0.87], [1.04, 8.43, 1.06], [6.68, 4.68, 1.79], [3.84, 9.62, 1.83], [6.82, 9.65, 1.85], [3.94, 4.65, 1.85], [4.6, 9.84, 22.17], [7.44, 8.48, 22.81], [7.35, 13.24, 23.09], [3.24, 3.05, 23.46], [3.14, 7.98, 23.46], [8.26, 5.86, 23.91], [8.46, 10.73, 23.94], [2.21, 10.49, 0.03], [5.4, 8.66, 0.21], [7.33, 7.24, 1.54], [7.44, 12.09, 1.56], [3.24, 7.19, 1.64], [3.24, 2.31, 1.65], [5.28, 12.27, 22.18], [5.28, 7.36, 22.19], [1.08, 7.25, 22.24], [1.07, 2.35, 22.29], [2.49, 5.52, 24.07], [1.13, 5.88, 2.39], [1.08, 1.1, 2.4], [5.34, 12.1, 3.07], [5.32, 7.28, 3.08], [8.25, 13.3, 3.75], [8.25, 8.4, 3.77], [2.42, 3.51, 3.81], [2.43, 8.38, 3.81], [5.33, 4.71, 4.43], [5.34, 9.6, 4.43], [1.08, 1.16, 5.2], [1.11, 6.06, 5.23], [6.68, 7.24, 5.8], [6.68, 12.09, 5.84], [3.94, 7.2, 5.91], [3.96, 2.33, 5.87], [1.1, 8.39, 6.5], [1.09, 3.51, 6.5], [5.34, 4.68, 7.21], [5.33, 9.68, 7.2], [8.19, 10.86, 7.98], [8.24, 6.07, 7.84], [2.42, 10.88, 7.93], [2.53, 5.98, 8.08], [5.43, 7.03, 8.36], [5.3, 11.96, 8.53], [1.06, 8.12, 9.19], [1.03, 3.6, 9.3], [6.31, 9.65, 9.82], [7.11, 4.89, 9.96], [2.88, 9.73, 10.41], [4.42, 4.49, 9.89], [0.7, 5.82, 10.71], [0.91, 1.65, 11.31], [5.13, 11.5, 11.36], [5.6, 6.42, 11.6], [0.5, 8.7, 11.73], [-0.69, 3.78, 12.07], [3.3, 8.08, 12.52], [3.09, 3.16, 12.4], [7.48, 11.26, 12.9], [7.46, 6.14, 13.48], [1.84, 10.0, 13.86], [4.61, 5.11, 13.86], [1.61, 5.09, 13.76], [4.57, 9.98, 13.89], [7.37, 8.95, 14.64], [7.41, 13.46, 14.56], [3.14, 2.56, 15.16], [3.21, 7.41, 15.23], [0.3, 1.38, 15.9], [0.26, 6.27, 15.87], [6.05, 11.16, 15.92], [6.07, 6.27, 15.95], [3.16, 9.96, 16.55], [3.15, 5.05, 16.51], [7.39, 13.46, 17.32], [7.4, 8.58, 17.36], [1.8, 7.4, 17.96], [1.81, 2.53, 17.96], [4.5, 7.42, 17.99], [4.5, 12.3, 17.99], [7.39, 6.22, 18.6], [7.4, 11.11, 18.61], [3.14, 9.76, 19.39], [3.15, 4.87, 19.38], [0.21, 3.64, 20.0], [0.22, 8.52, 20.02], [6.05, 3.71, 20.06], [6.04, 8.59, 20.09], [3.14, 7.41, 20.7], [3.14, 2.53, 20.71], [7.38, 5.94, 21.38], [7.4, 10.93, 21.41], [1.73, 4.76, 21.92], [1.76, 9.66, 21.93], [4.54, 4.93, 22.08], [7.44, 6.01, 3.74], [7.5, 10.91, 3.79], [3.22, 5.99, 3.81], [3.2, 10.86, 3.83], [7.45, 4.77, 5.82], [7.47, 9.67, 5.83], [3.2, 9.62, 5.9], [3.2, 4.76, 5.88], [7.46, 13.28, 7.93], [7.46, 8.46, 7.9], [3.24, 8.41, 8.08], [3.19, 3.54, 7.97], [3.07, 2.33, 10.11], [4.32, 7.91, 10.26], [7.33, 7.34, 10.07], [7.3, 12.14, 10.25], [6.49, 4.05, 12.17], [1.13, 7.5, 13.75], [1.02, 2.64, 13.65], [5.41, 7.56, 13.81], [5.22, 12.34, 13.69], [1.05, 8.67, 15.88], [1.03, 3.79, 15.86], [5.28, 8.71, 15.95], [5.26, 3.78, 15.89], [1.03, 9.83, 17.95], [1.04, 4.97, 17.94], [5.26, 4.98, 17.97], [5.27, 9.87, 18.02], [1.01, 1.26, 20.03], [1.02, 6.14, 20.02], [5.26, 6.17, 20.06], [5.27, 11.04, 20.09], [3.04, 5.7, 11.56]]}, "notes_on_the_results": {"doubts": ["For Ge in place of Cu, with one Cu vacancy, at the boundary: its lowest form has an atom on another element's site, and might come apart. Such forms weren't sought systematically, so other cells may have one that was missed. The relaxed hops of its routes don't pass that form, so its barriers assume equilibrium between the forms, and leaving it may take more.", "For Ge in place of Cu, with one Cu vacancy, at the boundary: its route along [1-10] passes a form with an atom on another element's site, and such routes weren't sought systematically.", "For Ge in place of Cu, with one Cu vacancy, at the boundary: its route along [11-1] passes a form with an atom on another element's site, and such routes weren't sought systematically.", "For Ge in place of Cu, with one Cu vacancy, in the perfect crystal: its route in any direction passes a form with an atom on another element's site, and such routes weren't sought systematically."]}, "run_times": ["search for forms and paths on the learned potential PET-MAD (137 atoms): 10,546 s on 16 vCPUs (AMD EPYC).", "r²SCAN relaxations of forms, paths and saddles in the DFT code, 15 runs (137 atoms): 9 to 178 s each on one H100.", "force constants on the learned potential PET-MAD, from which DFT's optimiser starts, 13 runs (137 atoms): 62 to 377 s each on 8 vCPUs (AMD EPYC, Intel Xeon).", "search for forms and paths on the learned potential PET-MAD, 10 runs (95 to 137 atoms): 2 to 1,526 s each on 8 vCPUs (AMD EPYC, Intel Xeon).", "r²SCAN single point, with a search for lower electronic states, in the DFT code, 12 runs (137 atoms): 29 to 47 s each on one H100.", "PBEsol stresses of the perfect crystal, for its lattice, in the DFT code (6 atoms): 51 s on 16 vCPUs (AMD EPYC).", "PBEsol single point, with a search for lower electronic states, in the DFT code, 4 runs (137 atoms): 15 to 17 s each on one H100.", "RPBE stresses of the perfect crystal, for its lattice, in the DFT code (6 atoms): 49 s on 16 vCPUs (AMD EPYC).", "RPBE single point, with a search for lower electronic states, in the DFT code, 5 runs (137 to 138 atoms): 16 to 19 s each on one H100.", "r²SCAN single point, with a search for lower electronic states, in the DFT code (138 atoms): 25 s on one H200.", "PBEsol single point, with a search for lower electronic states, in the DFT code (138 atoms): 15 s on one H200.", "r²SCAN relaxations of forms, paths and saddles in the DFT code, 7 runs (95 atoms): 216 to 520 s each on 8 vCPUs (AMD EPYC 9755).", "r²SCAN single point, with a search for lower electronic states, in the DFT code, 7 runs (95 to 96 atoms): 247 to 538 s each on 8 vCPUs (AMD EPYC, AMD EPYC 9755).", "PBEsol single point, with a search for lower electronic states, in the DFT code, 3 runs (95 to 96 atoms): 120 to 181 s each on 8 vCPUs (AMD EPYC, AMD EPYC 9755).", "RPBE single point, with a search for lower electronic states, in the DFT code, 3 runs (95 to 96 atoms): 129 to 193 s each on 8 vCPUs (AMD EPYC, AMD EPYC 9755)."]}